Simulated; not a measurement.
{"material": "amorphous Y₀.₉Al₀.₁O₁.₅ on GaN", "family": "amorphous insulators on GaN and silicon carbide", "design": {"channel": "GaN", "host": "Y", "guest": "Al", "share": 0.1, "nitrogen": 0}, "what": "one periodic stack of amorphous Y₀.₉Al₀.₁O₁.₅ and GaN(0001), with two interfaces", "formula": "Al4Ga120Y38H18N120O72", "method": "Quenched from the melt with the learned potential PET-MAD, and partly relaxed in r²SCAN with the channel's inner planes held. The barriers use this stack's line-up, HSE06 edges for the channel, and dielectric-dependent PBE0 edges for the vibrating glass. The channel is two mirrored halves, whose backs are capped with hydrogen and face each other across a gap.", "check_against_measurements": {"summary": "Barriers for holes were compared with 18 photoemission values from three groups, mostly of simple oxides on GaN. A change of insulator within one group's values was 0.63 eV off, against 1.03 eV for predicting no change, but among the metal oxides alone it was hardly better than predicting no change. Barriers for electrons failed the same check (1.6 eV off, no better than no change), and oxynitrides, the interface's own dipole and the other properties are unchecked.", "properties": {"barrier for holes": {"bar": "missed, with an error in a change of 0.63 eV, where 0.5 was allowed and predicting no change gives 1.03", "least_change_taken_as_resolved": "0.65 eV"}}, "failed": {"barrier for electrons": "an error in a change of 1.63 eV, against a bar of 0.50 and 1.60 for predicting no change"}}, "known_limit": "Against 12 measured cases on GaN and SiC, ten of this method's conduction edges were within about 0.8 eV, as often high as low. MgO's was about 3 eV too low, and that of an oxide of Al and Ti 1.5 eV too high. So a change in the barrier for electrons between insulators was no better than predicting none.", "caveats": ["By our own rule, a cell is partly crystallised if its cations' strongest Bragg peak is over half a perfect crystal's. Glassy ones have 0.15 to 0.4 of it, and some lie between.", "The hybrid's gaps of these glasses can miss those of real films by about 2 eV either way. Silica's is 9.9 eV against a measured 8.9 (Afanas'ev and Stesmans, 2000), and MgO's barriers on GaN are 2.3 eV for holes and 0.1 for electrons, against a measured 1.2 and 2.8 (Supardan and colleagues, 2019)."], "quench_ps": 13.8, "partly_crystallised": false, "strongest_bragg_peak_of_the_cations": 0.379, "barriers_ev": {"electrons": 1.923, "holes": 0.767}, "r2scan_gap_at_one_k_point_ev": 2.328, "largest_force_left_ev_angstrom": 0.075, "structure_from_learned_potential": {"lattice_angstrom": [[9.567, 5.524, 0.0], [-9.567, 5.524, 0.0], [0.0, 0.0, 46.865]], "sites_fractional": [["Ga", 0.9884, 0.491, 0.6003], ["Ga", 0.1724, 0.8299, 0.5999], ["Ga", 0.0192, 0.0007, 0.599], ["Ga", 0.1703, 0.3423, 0.601], ["Ga", 0.3339, 0.6632, 0.5993], ["Ga", 0.3315, 0.1694, 0.5886], ["Ga", 0.5046, 0.5006, 0.6019], ["Ga", 0.6698, 0.8341, 0.5917], ["Ga", 0.5051, 0.0034, 0.6001], ["Ga", 0.6635, 0.3274, 0.6011], ["Ga", 0.838, 0.6688, 0.5993], ["Ga", 0.8427, 0.1633, 0.5997], ["N", 0.1634, 0.6593, 0.5861], ["N", 0.337, 0.0019, 0.5848], ["N", 0.1672, 0.1754, 0.5833], ["N", 0.34, 0.5, 0.5855], ["N", 0.502, 0.8361, 0.585], ["N", 0.5027, 0.3353, 0.5848], ["N", 0.6684, 0.6658, 0.5854], ["N", 0.8443, 0.9962, 0.5852], ["N", 0.6736, 0.1661, 0.5861], ["N", 0.8253, 0.4969, 0.5852], ["N", 0.007, 0.8311, 0.5847], ["N", 0.0021, 0.3325, 0.5852], ["Ga", 0.1653, 0.6647, 0.5442], ["Ga", 0.3335, 0.9975, 0.5425], ["Ga", 0.1642, 0.1684, 0.5419], ["Ga", 0.3341, 0.4993, 0.5441], ["Ga", 0.4984, 0.8334, 0.5428], ["Ga", 0.5037, 0.3368, 0.5427], ["Ga", 0.6668, 0.6645, 0.543], ["Ga", 0.8362, 0.0015, 0.5429], ["Ga", 0.6681, 0.1674, 0.5442], ["Ga", 0.8327, 0.4994, 0.5439], ["Ga", 0.0008, 0.8326, 0.5435], ["Ga", 0.0007, 0.3339, 0.5439], ["N", 0.0, 0.5, 0.5296], ["N", 0.1667, 0.8333, 0.5296], ["N", 0.0, 0.0, 0.5296], ["N", 0.1667, 0.3333, 0.5296], ["N", 0.3333, 0.6667, 0.5296], ["N", 0.3333, 0.1667, 0.5296], ["N", 0.5, 0.5, 0.5296], ["N", 0.6667, 0.8333, 0.5296], ["N", 0.5, 0.0, 0.5296], ["N", 0.6667, 0.3333, 0.5296], ["N", 0.8333, 0.6667, 0.5296], ["N", 0.8333, 0.1667, 0.5296], ["Ga", 0.0, 0.5, 0.4879], ["Ga", 0.1667, 0.8333, 0.4879], ["Ga", 0.0, 0.0, 0.4879], ["Ga", 0.1667, 0.3333, 0.4879], ["Ga", 0.3333, 0.6667, 0.4879], ["Ga", 0.3333, 0.1667, 0.4879], ["Ga", 0.5, 0.5, 0.4879], ["Ga", 0.6667, 0.8333, 0.4879], ["Ga", 0.5, 0.0, 0.4879], ["Ga", 0.6667, 0.3333, 0.4879], ["Ga", 0.8333, 0.6667, 0.4879], ["Ga", 0.8333, 0.1667, 0.4879], ["N", 0.1667, 0.6667, 0.4742], ["N", 0.3333, 1.0, 0.4742], ["N", 0.1667, 0.1667, 0.4742], ["N", 0.3333, 0.5, 0.4742], ["N", 0.5, 0.8333, 0.4742], ["N", 0.5, 0.3333, 0.4742], ["N", 0.6667, 0.6667, 0.4742], ["N", 0.8333, 1.0, 0.4742], ["N", 0.6667, 0.1667, 0.4742], ["N", 0.8333, 0.5, 0.4742], ["N", 0.0, 0.8333, 0.4742], ["N", 1.0, 0.3333, 0.4742], ["Ga", 0.1667, 0.6667, 0.4324], ["Ga", 0.3333, 1.0, 0.4324], ["Ga", 0.1667, 0.1667, 0.4324], ["Ga", 0.3333, 0.5, 0.4324], ["Ga", 0.5, 0.8333, 0.4324], ["Ga", 0.5, 0.3333, 0.4324], ["Ga", 0.6667, 0.6667, 0.4324], ["Ga", 0.8333, 1.0, 0.4324], ["Ga", 0.6667, 0.1667, 0.4324], ["Ga", 0.8333, 0.5, 0.4324], ["Ga", 0.0, 0.8333, 0.4324], ["Ga", 1.0, 0.3333, 0.4324], ["N", 0.0, 0.5, 0.4188], ["N", 0.1667, 0.8333, 0.4188], ["N", 0.0, 0.0, 0.4188], ["N", 0.1667, 0.3333, 0.4188], ["N", 0.3333, 0.6667, 0.4188], ["N", 0.3333, 0.1667, 0.4188], ["N", 0.5, 0.5, 0.4188], ["N", 0.6667, 0.8333, 0.4188], ["N", 0.5, 0.0, 0.4188], ["N", 0.6667, 0.3333, 0.4188], ["N", 0.8333, 0.6667, 0.4188], ["N", 0.8333, 0.1667, 0.4188], ["Ga", 0.0, 0.5, 0.377], ["Ga", 0.1667, 0.8333, 0.377], ["Ga", 0.0, 0.0, 0.377], ["Ga", 0.1667, 0.3333, 0.377], ["Ga", 0.3333, 0.6667, 0.377], ["Ga", 0.3333, 0.1667, 0.377], ["Ga", 0.5, 0.5, 0.377], ["Ga", 0.6667, 0.8333, 0.377], ["Ga", 0.5, 0.0, 0.377], ["Ga", 0.6667, 0.3333, 0.377], ["Ga", 0.8333, 0.6667, 0.377], ["Ga", 0.8333, 0.1667, 0.377], ["N", 0.1667, 0.6667, 0.3634], ["N", 0.3333, 1.0, 0.3634], ["N", 0.1667, 0.1667, 0.3634], ["N", 0.3333, 0.5, 0.3634], ["N", 0.5, 0.8333, 0.3634], ["N", 0.5, 0.3333, 0.3634], ["N", 0.6667, 0.6667, 0.3634], ["N", 0.8333, 1.0, 0.3634], ["N", 0.6667, 0.1667, 0.3634], ["N", 0.8333, 0.5, 0.3634], ["N", 0.0, 0.8333, 0.3634], ["N", 1.0, 0.3333, 0.3634], ["H", 0.3333, 1.0, 0.3416], ["H", 0.1667, 0.1667, 0.3416], ["H", 0.3333, 0.5, 0.3416], ["H", 0.5, 0.8333, 0.3416], ["H", 0.6667, 0.6667, 0.3416], ["H", 0.6667, 0.1667, 0.3416], ["H", 0.8333, 0.5, 0.3416], ["H", 0.0, 0.8333, 0.3416], ["H", 1.0, 0.3333, 0.3416], ["Ga", 0.0023, 0.5025, 0.9974], ["Ga", 0.1652, 0.8368, 0.9979], ["Ga", 0.9991, 0.9982, 0.0005], ["Ga", 0.1655, 0.3287, 0.9988], ["Ga", 0.3349, 0.6722, 0.001], ["Ga", 0.3346, 0.17, 0.9999], ["Ga", 0.5028, 0.499, 0.0094], ["Ga", 0.6644, 0.8319, 0.9987], ["Ga", 0.497, 0.0031, 0.9999], ["Ga", 0.6729, 0.3348, 0.9998], ["Ga", 0.8345, 0.6622, 0.0023], ["Ga", 0.8277, 0.1604, 0.9963], ["N", 0.1661, 0.6678, 0.0131], ["N", 0.3311, 0.0025, 0.0136], ["N", 0.1662, 0.1661, 0.0138], ["N", 0.3331, 0.4988, 0.013], ["N", 0.5022, 0.8371, 0.0137], ["N", 0.5043, 0.3328, 0.0148], ["N", 0.6675, 0.6687, 0.0148], ["N", 0.8309, 0.9978, 0.0129], ["N", 0.6676, 0.1663, 0.0134], ["N", 0.8377, 0.4979, 0.0145], ["N", 0.9987, 0.8324, 0.0142], ["N", 0.9987, 0.3314, 0.0111], ["Ga", 0.1653, 0.6668, 0.0548], ["Ga", 0.3327, 0.9995, 0.055], ["Ga", 0.1665, 0.1665, 0.0553], ["Ga", 0.3307, 0.4996, 0.0562], ["Ga", 0.5011, 0.8346, 0.0553], ["Ga", 0.5007, 0.3305, 0.0567], ["Ga", 0.6693, 0.6699, 0.0568], ["Ga", 0.8332, 0.0006, 0.0547], ["Ga", 0.6675, 0.1662, 0.0548], ["Ga", 0.8344, 0.4991, 0.0556], ["Ga", 0.0011, 0.834, 0.0554], ["Ga", 0.9986, 0.3328, 0.0539], ["N", 0.0, 0.5, 0.0691], ["N", 0.1667, 0.8333, 0.0691], ["N", 0.0, 0.0, 0.0691], ["N", 0.1667, 0.3333, 0.0691], ["N", 0.3333, 0.6667, 0.0691], ["N", 0.3333, 0.1667, 0.0691], ["N", 0.5, 0.5, 0.0691], ["N", 0.6667, 0.8333, 0.0691], ["N", 0.5, 0.0, 0.0691], ["N", 0.6667, 0.3333, 0.0691], ["N", 0.8333, 0.6667, 0.0691], ["N", 0.8333, 0.1667, 0.0691], ["Ga", 0.0, 0.5, 0.1108], ["Ga", 0.1667, 0.8333, 0.1108], ["Ga", 0.0, 0.0, 0.1108], ["Ga", 0.1667, 0.3333, 0.1108], ["Ga", 0.3333, 0.6667, 0.1108], ["Ga", 0.3333, 0.1667, 0.1108], ["Ga", 0.5, 0.5, 0.1108], ["Ga", 0.6667, 0.8333, 0.1108], ["Ga", 0.5, 0.0, 0.1108], ["Ga", 0.6667, 0.3333, 0.1108], ["Ga", 0.8333, 0.6667, 0.1108], ["Ga", 0.8333, 0.1667, 0.1108], ["N", 0.1667, 0.6667, 0.1245], ["N", 0.3333, 1.0, 0.1245], ["N", 0.1667, 0.1667, 0.1245], ["N", 0.3333, 0.5, 0.1245], ["N", 0.5, 0.8333, 0.1245], ["N", 0.5, 0.3333, 0.1245], ["N", 0.6667, 0.6667, 0.1245], ["N", 0.8333, 1.0, 0.1245], ["N", 0.6667, 0.1667, 0.1245], ["N", 0.8333, 0.5, 0.1245], ["N", 0.0, 0.8333, 0.1245], ["N", 1.0, 0.3333, 0.1245], ["Ga", 0.1667, 0.6667, 0.1663], ["Ga", 0.3333, 1.0, 0.1663], ["Ga", 0.1667, 0.1667, 0.1663], ["Ga", 0.3333, 0.5, 0.1663], ["Ga", 0.5, 0.8333, 0.1663], ["Ga", 0.5, 0.3333, 0.1663], ["Ga", 0.6667, 0.6667, 0.1663], ["Ga", 0.8333, 1.0, 0.1663], ["Ga", 0.6667, 0.1667, 0.1663], ["Ga", 0.8333, 0.5, 0.1663], ["Ga", 0.0, 0.8333, 0.1663], ["Ga", 1.0, 0.3333, 0.1663], ["N", 0.0, 0.5, 0.1799], ["N", 0.1667, 0.8333, 0.1799], ["N", 0.0, 0.0, 0.1799], ["N", 0.1667, 0.3333, 0.1799], ["N", 0.3333, 0.6667, 0.1799], ["N", 0.3333, 0.1667, 0.1799], ["N", 0.5, 0.5, 0.1799], ["N", 0.6667, 0.8333, 0.1799], ["N", 0.5, 0.0, 0.1799], ["N", 0.6667, 0.3333, 0.1799], ["N", 0.8333, 0.6667, 0.1799], ["N", 0.8333, 0.1667, 0.1799], ["Ga", 0.0, 0.5, 0.2217], ["Ga", 0.1667, 0.8333, 0.2217], ["Ga", 0.0, 0.0, 0.2217], ["Ga", 0.1667, 0.3333, 0.2217], ["Ga", 0.3333, 0.6667, 0.2217], ["Ga", 0.3333, 0.1667, 0.2217], ["Ga", 0.5, 0.5, 0.2217], ["Ga", 0.6667, 0.8333, 0.2217], ["Ga", 0.5, 0.0, 0.2217], ["Ga", 0.6667, 0.3333, 0.2217], ["Ga", 0.8333, 0.6667, 0.2217], ["Ga", 0.8333, 0.1667, 0.2217], ["N", 0.1667, 0.6667, 0.2353], ["N", 0.3333, 1.0, 0.2353], ["N", 0.1667, 0.1667, 0.2353], ["N", 0.3333, 0.5, 0.2353], ["N", 0.5, 0.8333, 0.2353], ["N", 0.5, 0.3333, 0.2353], ["N", 0.6667, 0.6667, 0.2353], ["N", 0.8333, 1.0, 0.2353], ["N", 0.6667, 0.1667, 0.2353], ["N", 0.8333, 0.5, 0.2353], ["N", 0.0, 0.8333, 0.2353], ["N", 1.0, 0.3333, 0.2353], ["H", 0.3333, 1.0, 0.2571], ["H", 0.1667, 0.1667, 0.2571], ["H", 0.3333, 0.5, 0.2571], ["H", 0.5, 0.8333, 0.2571], ["H", 0.6667, 0.6667, 0.2571], ["H", 0.6667, 0.1667, 0.2571], ["H", 0.8333, 0.5, 0.2571], ["H", 0.0, 0.8333, 0.2571], ["H", 1.0, 0.3333, 0.2571], ["Y", 0.741, 0.5162, 0.81], ["O", 0.115, 0.0307, 0.634], ["O", 0.6062, 0.6149, 0.7927], ["O", 0.2107, 0.8481, 0.6381], ["O", 0.6386, 0.8769, 0.805], ["Y", 0.7197, 0.1855, 0.6632], ["Y", 0.7086, 0.2792, 0.8685], ["O", 0.1596, 0.8383, 0.9596], ["O", 0.8437, 0.6819, 0.9068], ["O", 0.8322, 0.1972, 0.8457], ["O", 0.2064, 0.5096, 0.914], ["O", 0.2934, 0.6132, 0.7786], ["Y", 0.3694, 0.4342, 0.8134], ["O", 0.3122, 0.1129, 0.9043], ["O", 0.5115, 0.7242, 0.6842], ["Y", 0.9936, 0.3146, 0.9328], ["Y", 0.5712, 0.5281, 0.7471], ["O", 0.1428, 0.7893, 0.748], ["O", 0.4545, 0.6639, 0.8344], ["O", 0.9635, 0.2545, 0.6919], ["O", 0.8889, 0.3716, 0.9005], ["O", 0.7042, 0.4447, 0.7596], ["Y", 0.8396, 0.8079, 0.9404], ["Y", 0.7655, 0.8629, 0.7679], ["O", 0.492, 0.0165, 0.9609], ["Y", 0.3363, 0.0853, 0.6553], ["O", 0.3559, 0.6631, 0.637], ["Y", 0.1007, 0.1446, 0.7906], ["O", 0.0006, 0.9925, 0.961], ["O", 0.5899, 0.0205, 0.691], ["O", 0.2697, 0.2105, 0.6794], ["Y", 0.5066, 0.1976, 0.9343], ["Y", 0.7255, 0.1153, 0.8056], ["Y", 0.0375, 0.1449, 0.664], ["O", 0.6918, 0.2969, 0.8073], ["Y", 0.3856, 0.2769, 0.8687], ["O", 0.3501, 0.6761, 0.9623], ["Y", 0.8833, 0.5554, 0.7305], ["O", 0.3521, 0.2135, 0.9617], ["O", 0.8756, 0.7458, 0.7598], ["Al", 0.2898, 0.9191, 0.7287], ["O", 0.9206, 0.4439, 0.6367], ["Al", 0.0372, 0.7897, 0.7765], ["O", 0.1808, 0.3289, 0.959], ["O", 0.267, 0.9306, 0.6907], ["Al", 0.6265, 0.7263, 0.822], ["O", 0.7593, 0.9751, 0.7283], ["O", 0.8207, 0.5097, 0.8537], ["Y", 0.2874, 0.2362, 0.7263], ["Al", 0.6052, 0.9944, 0.727], ["Y", 0.4076, 0.799, 0.8046], ["O", 0.6135, 0.2921, 0.6398], ["Y", 0.5573, 0.2232, 0.7667], ["O", 0.0967, 0.1824, 0.7453], ["Y", 0.3719, 0.5222, 0.9397], ["O", 0.4991, 0.0124, 0.639], ["O", 0.4821, 0.0207, 0.7943], ["O", 0.8145, 0.1412, 0.957], ["O", 0.707, 0.5921, 0.7057], ["O", 0.4202, 0.807, 0.906], ["Y", 0.9157, 0.2116, 0.7372], ["O", 0.2703, 0.2002, 0.8261], ["Y", 0.3398, 0.6134, 0.8757], ["Y", 0.7301, 0.4978, 0.6644], ["Y", 0.0324, 0.8209, 0.6659], ["O", 0.3661, 0.0946, 0.7398], ["Y", 0.1664, 0.1347, 0.9339], ["O", 0.8109, 0.6389, 0.964], ["Y", 0.3921, 0.8228, 0.669], ["O", 0.7868, 0.3697, 0.6927], ["O", 0.5291, 0.4986, 0.6405], ["O", 0.4647, 0.136, 0.8538], ["Y", 0.8203, 0.495, 0.9304], ["O", 0.6848, 0.1399, 0.7506], ["O", 0.6768, 0.3426, 0.9611], ["O", 0.1123, 0.9482, 0.795], ["O", 0.9292, 0.9302, 0.6822], ["O", 0.9751, 0.6336, 0.6885], ["O", 0.055, 0.1978, 0.903], ["Y", 0.3678, 0.5046, 0.667], ["O", 0.2855, 0.843, 0.8381], ["Y", 0.3562, 0.6408, 0.7309], ["O", 0.9836, 0.4329, 0.7503], ["Y", 0.0789, 0.4948, 0.7925], ["O", 0.1566, 0.7661, 0.8925], ["Y", 0.0503, 0.3149, 0.8614], ["O", 0.5826, 0.7273, 0.742], ["O", 0.6602, 0.8131, 0.9589], ["Y", 0.6024, 0.9559, 0.934], ["O", 0.5858, 0.0972, 0.9032], ["O", 0.1241, 0.3368, 0.809], ["O", 0.7613, 0.732, 0.8409], ["O", 0.2371, 0.6001, 0.6917], ["O", 0.3854, 0.4614, 0.7171], ["Y", 0.2004, 0.7032, 0.934], ["Y", 0.7165, 0.7979, 0.6986], ["O", 0.1713, 0.3543, 0.6402], ["Y", 0.6762, 0.5828, 0.8763], ["O", 0.404, 0.3319, 0.7707], ["Y", 0.3219, 0.0387, 0.8172], ["O", 0.495, 0.5766, 0.9009], ["O", 0.4233, 0.8702, 0.7333], ["O", 0.8512, 0.1276, 0.6375], ["O", 0.5425, 0.4388, 0.8399], ["O", 0.9946, 0.6466, 0.8017], ["O", 0.6118, 0.374, 0.9007], ["O", 0.8836, 0.0859, 0.7831], ["Y", 0.3672, 0.9527, 0.8832], ["O", 0.1239, 0.5336, 0.8468], ["Y", 0.025, 0.4683, 0.6765], ["Y", 0.0455, 0.6707, 0.8535], ["O", 0.2796, 0.3993, 0.8607], ["O", 0.8514, 0.6876, 0.638], ["O", 0.0052, 0.5078, 0.9572]]}, "structure_after_r2scan": {"lattice_angstrom": [[9.567, 5.524, 0.0], [-9.567, 5.524, 0.0], [0.0, 0.0, 46.865]], "sites_fractional": [["Ga", 0.9895, 0.4918, 0.6007], ["Ga", 0.1697, 0.8294, 0.6001], ["Ga", 0.0161, 0.9999, 0.5991], ["Ga", 0.1683, 0.3405, 0.6011], ["Ga", 0.3321, 0.6629, 0.5993], ["Ga", 0.3319, 0.1696, 0.589], ["Ga", 0.5021, 0.5003, 0.602], ["Ga", 0.6691, 0.8344, 0.5924], ["Ga", 0.5023, 0.0037, 0.6004], ["Ga", 0.6639, 0.3286, 0.6009], ["Ga", 0.836, 0.6679, 0.5992], ["Ga", 0.8396, 0.1631, 0.5999], ["N", 0.1627, 0.6603, 0.586], ["N", 0.3345, 0.0009, 0.5847], ["N", 0.1668, 0.174, 0.5836], ["N", 0.3378, 0.4994, 0.5855], ["N", 0.5012, 0.8363, 0.5854], ["N", 0.5023, 0.3358, 0.5849], ["N", 0.6666, 0.6656, 0.5854], ["N", 0.843, 0.9968, 0.5852], ["N", 0.6713, 0.1657, 0.586], ["N", 0.8263, 0.4972, 0.5852], ["N", 0.0051, 0.831, 0.5848], ["N", 0.0004, 0.3319, 0.5854], ["Ga", 0.165, 0.6647, 0.5443], ["Ga", 0.3332, 0.9975, 0.5427], ["Ga", 0.1641, 0.1684, 0.5423], ["Ga", 0.3337, 0.4992, 0.5442], ["Ga", 0.4984, 0.8335, 0.5432], ["Ga", 0.5036, 0.3369, 0.5429], ["Ga", 0.6666, 0.6647, 0.5433], ["Ga", 0.8361, 0.0015, 0.5431], ["Ga", 0.6678, 0.1672, 0.5443], ["Ga", 0.8329, 0.4994, 0.544], ["Ga", 0.0006, 0.8326, 0.5436], ["Ga", 0.0005, 0.3339, 0.5441], ["N", 0.0, 0.5, 0.5296], ["N", 0.1667, 0.8333, 0.5296], ["N", 0.0, 0.0, 0.5296], ["N", 0.1667, 0.3333, 0.5296], ["N", 0.3333, 0.6667, 0.5296], ["N", 0.3333, 0.1667, 0.5296], ["N", 0.5, 0.5, 0.5296], ["N", 0.6667, 0.8333, 0.5296], ["N", 0.5, 0.0, 0.5296], ["N", 0.6667, 0.3333, 0.5296], ["N", 0.8333, 0.6667, 0.5296], ["N", 0.8333, 0.1667, 0.5296], ["Ga", 0.0, 0.5, 0.4879], ["Ga", 0.1667, 0.8333, 0.4879], ["Ga", 0.0, 0.0, 0.4879], ["Ga", 0.1667, 0.3333, 0.4879], ["Ga", 0.3333, 0.6667, 0.4879], ["Ga", 0.3333, 0.1667, 0.4879], ["Ga", 0.5, 0.5, 0.4879], ["Ga", 0.6667, 0.8333, 0.4879], ["Ga", 0.5, 0.0, 0.4879], ["Ga", 0.6667, 0.3333, 0.4879], ["Ga", 0.8333, 0.6667, 0.4879], ["Ga", 0.8333, 0.1667, 0.4879], ["N", 0.1667, 0.6667, 0.4742], ["N", 0.3333, 1.0, 0.4742], ["N", 0.1667, 0.1667, 0.4742], ["N", 0.3333, 0.5, 0.4742], ["N", 0.5, 0.8333, 0.4742], ["N", 0.5, 0.3333, 0.4742], ["N", 0.6667, 0.6667, 0.4742], ["N", 0.8333, 1.0, 0.4742], ["N", 0.6667, 0.1667, 0.4742], ["N", 0.8333, 0.5, 0.4742], ["N", 0.0, 0.8333, 0.4742], ["N", 1.0, 0.3333, 0.4742], ["Ga", 0.1667, 0.6667, 0.4324], ["Ga", 0.3333, 1.0, 0.4324], ["Ga", 0.1667, 0.1667, 0.4324], ["Ga", 0.3333, 0.5, 0.4324], ["Ga", 0.5, 0.8333, 0.4324], ["Ga", 0.5, 0.3333, 0.4324], ["Ga", 0.6667, 0.6667, 0.4324], ["Ga", 0.8333, 1.0, 0.4324], ["Ga", 0.6667, 0.1667, 0.4324], ["Ga", 0.8333, 0.5, 0.4324], ["Ga", 0.0, 0.8333, 0.4324], ["Ga", 1.0, 0.3333, 0.4324], ["N", 0.0, 0.5, 0.4188], ["N", 0.1667, 0.8333, 0.4188], ["N", 0.0, 0.0, 0.4188], ["N", 0.1667, 0.3333, 0.4188], ["N", 0.3333, 0.6667, 0.4188], ["N", 0.3333, 0.1667, 0.4188], ["N", 0.5, 0.5, 0.4188], ["N", 0.6667, 0.8333, 0.4188], ["N", 0.5, 0.0, 0.4188], ["N", 0.6667, 0.3333, 0.4188], ["N", 0.8333, 0.6667, 0.4188], ["N", 0.8333, 0.1667, 0.4188], ["Ga", 0.0, 0.5, 0.377], ["Ga", 0.1667, 0.8333, 0.377], ["Ga", 0.0, 0.0, 0.377], ["Ga", 0.1667, 0.3333, 0.377], ["Ga", 0.3333, 0.6667, 0.377], ["Ga", 0.3333, 0.1667, 0.377], ["Ga", 0.5, 0.5, 0.377], ["Ga", 0.6667, 0.8333, 0.377], ["Ga", 0.5, 0.0, 0.377], ["Ga", 0.6667, 0.3333, 0.377], ["Ga", 0.8333, 0.6667, 0.377], ["Ga", 0.8333, 0.1667, 0.377], ["N", 0.1667, 0.6667, 0.3634], ["N", 0.3333, 1.0, 0.3634], ["N", 0.1667, 0.1667, 0.3634], ["N", 0.3333, 0.5, 0.3634], ["N", 0.5, 0.8333, 0.3634], ["N", 0.5, 0.3333, 0.3634], ["N", 0.6667, 0.6667, 0.3634], ["N", 0.8333, 1.0, 0.3634], ["N", 0.6667, 0.1667, 0.3634], ["N", 0.8333, 0.5, 0.3634], ["N", 0.0, 0.8333, 0.3634], ["N", 1.0, 0.3333, 0.3634], ["H", 0.3333, 1.0, 0.3416], ["H", 0.1667, 0.1667, 0.3416], ["H", 0.3333, 0.5, 0.3416], ["H", 0.5, 0.8333, 0.3416], ["H", 0.6667, 0.6667, 0.3416], ["H", 0.6667, 0.1667, 0.3416], ["H", 0.8333, 0.5, 0.3416], ["H", 0.0, 0.8333, 0.3416], ["H", 1.0, 0.3333, 0.3416], ["Ga", 0.999, 0.5022, 0.9974], ["Ga", 0.1636, 0.8373, 0.998], ["Ga", 0.9967, 0.9977, 0.0005], ["Ga", 0.1623, 0.3286, 0.9988], ["Ga", 0.3331, 0.673, 0.0007], ["Ga", 0.3323, 0.1706, 0.9998], ["Ga", 0.5013, 0.4992, 0.0088], ["Ga", 0.6627, 0.8328, 0.9986], ["Ga", 0.4952, 0.004, 0.9999], ["Ga", 0.6698, 0.3348, 0.9996], ["Ga", 0.8331, 0.6627, 0.0019], ["Ga", 0.825, 0.1602, 0.9963], ["N", 0.164, 0.6677, 0.013], ["N", 0.3296, 0.0033, 0.0137], ["N", 0.1638, 0.1661, 0.0138], ["N", 0.3313, 0.4994, 0.0128], ["N", 0.5006, 0.8378, 0.0135], ["N", 0.5021, 0.3329, 0.0148], ["N", 0.6661, 0.6692, 0.0144], ["N", 0.8293, 0.9981, 0.013], ["N", 0.6658, 0.167, 0.0133], ["N", 0.8349, 0.498, 0.0143], ["N", 0.997, 0.8325, 0.0143], ["N", 0.9961, 0.3315, 0.0112], ["Ga", 0.1649, 0.6668, 0.0546], ["Ga", 0.3325, 0.9997, 0.055], ["Ga", 0.1661, 0.1663, 0.0552], ["Ga", 0.3304, 0.4997, 0.0559], ["Ga", 0.5008, 0.8349, 0.055], ["Ga", 0.5005, 0.3306, 0.0564], ["Ga", 0.6691, 0.6698, 0.0564], ["Ga", 0.8329, 0.0006, 0.0546], ["Ga", 0.6672, 0.1664, 0.0547], ["Ga", 0.8341, 0.4992, 0.0554], ["Ga", 0.0008, 0.8339, 0.0553], ["Ga", 0.9981, 0.3328, 0.0538], ["N", 0.0, 0.5, 0.0691], ["N", 0.1667, 0.8333, 0.0691], ["N", 0.0, 0.0, 0.0691], ["N", 0.1667, 0.3333, 0.0691], ["N", 0.3333, 0.6667, 0.0691], ["N", 0.3333, 0.1667, 0.0691], ["N", 0.5, 0.5, 0.0691], ["N", 0.6667, 0.8333, 0.0691], ["N", 0.5, 0.0, 0.0691], ["N", 0.6667, 0.3333, 0.0691], ["N", 0.8333, 0.6667, 0.0691], ["N", 0.8333, 0.1667, 0.0691], ["Ga", 0.0, 0.5, 0.1108], ["Ga", 0.1667, 0.8333, 0.1108], ["Ga", 0.0, 0.0, 0.1108], ["Ga", 0.1667, 0.3333, 0.1108], ["Ga", 0.3333, 0.6667, 0.1108], ["Ga", 0.3333, 0.1667, 0.1108], ["Ga", 0.5, 0.5, 0.1108], ["Ga", 0.6667, 0.8333, 0.1108], ["Ga", 0.5, 0.0, 0.1108], ["Ga", 0.6667, 0.3333, 0.1108], ["Ga", 0.8333, 0.6667, 0.1108], ["Ga", 0.8333, 0.1667, 0.1108], ["N", 0.1667, 0.6667, 0.1245], ["N", 0.3333, 1.0, 0.1245], ["N", 0.1667, 0.1667, 0.1245], ["N", 0.3333, 0.5, 0.1245], ["N", 0.5, 0.8333, 0.1245], ["N", 0.5, 0.3333, 0.1245], ["N", 0.6667, 0.6667, 0.1245], ["N", 0.8333, 1.0, 0.1245], ["N", 0.6667, 0.1667, 0.1245], ["N", 0.8333, 0.5, 0.1245], ["N", 0.0, 0.8333, 0.1245], ["N", 1.0, 0.3333, 0.1245], ["Ga", 0.1667, 0.6667, 0.1663], ["Ga", 0.3333, 1.0, 0.1663], ["Ga", 0.1667, 0.1667, 0.1663], ["Ga", 0.3333, 0.5, 0.1663], ["Ga", 0.5, 0.8333, 0.1663], ["Ga", 0.5, 0.3333, 0.1663], ["Ga", 0.6667, 0.6667, 0.1663], ["Ga", 0.8333, 1.0, 0.1663], ["Ga", 0.6667, 0.1667, 0.1663], ["Ga", 0.8333, 0.5, 0.1663], ["Ga", 0.0, 0.8333, 0.1663], ["Ga", 1.0, 0.3333, 0.1663], ["N", 0.0, 0.5, 0.1799], ["N", 0.1667, 0.8333, 0.1799], ["N", 0.0, 0.0, 0.1799], ["N", 0.1667, 0.3333, 0.1799], ["N", 0.3333, 0.6667, 0.1799], ["N", 0.3333, 0.1667, 0.1799], ["N", 0.5, 0.5, 0.1799], ["N", 0.6667, 0.8333, 0.1799], ["N", 0.5, 0.0, 0.1799], ["N", 0.6667, 0.3333, 0.1799], ["N", 0.8333, 0.6667, 0.1799], ["N", 0.8333, 0.1667, 0.1799], ["Ga", 0.0, 0.5, 0.2217], ["Ga", 0.1667, 0.8333, 0.2217], ["Ga", 0.0, 0.0, 0.2217], ["Ga", 0.1667, 0.3333, 0.2217], ["Ga", 0.3333, 0.6667, 0.2217], ["Ga", 0.3333, 0.1667, 0.2217], ["Ga", 0.5, 0.5, 0.2217], ["Ga", 0.6667, 0.8333, 0.2217], ["Ga", 0.5, 0.0, 0.2217], ["Ga", 0.6667, 0.3333, 0.2217], ["Ga", 0.8333, 0.6667, 0.2217], ["Ga", 0.8333, 0.1667, 0.2217], ["N", 0.1667, 0.6667, 0.2353], ["N", 0.3333, 1.0, 0.2353], ["N", 0.1667, 0.1667, 0.2353], ["N", 0.3333, 0.5, 0.2353], ["N", 0.5, 0.8333, 0.2353], ["N", 0.5, 0.3333, 0.2353], ["N", 0.6667, 0.6667, 0.2353], ["N", 0.8333, 1.0, 0.2353], ["N", 0.6667, 0.1667, 0.2353], ["N", 0.8333, 0.5, 0.2353], ["N", 0.0, 0.8333, 0.2353], ["N", 1.0, 0.3333, 0.2353], ["H", 0.3333, 1.0, 0.2571], ["H", 0.1667, 0.1667, 0.2571], ["H", 0.3333, 0.5, 0.2571], ["H", 0.5, 0.8333, 0.2571], ["H", 0.6667, 0.6667, 0.2571], ["H", 0.6667, 0.1667, 0.2571], ["H", 0.8333, 0.5, 0.2571], ["H", 0.0, 0.8333, 0.2571], ["H", 1.0, 0.3333, 0.2571], ["Y", 0.7215, 0.5105, 0.8101], ["O", 0.1022, 0.0264, 0.6348], ["O", 0.5905, 0.6134, 0.7932], ["O", 0.1995, 0.8453, 0.6386], ["O", 0.6169, 0.8721, 0.8047], ["Y", 0.7089, 0.1829, 0.664], ["Y", 0.6913, 0.2752, 0.868], ["O", 0.1575, 0.8404, 0.9599], ["O", 0.8298, 0.6785, 0.9063], ["O", 0.8111, 0.187, 0.8464], ["O", 0.1919, 0.5077, 0.9142], ["O", 0.2738, 0.6041, 0.7788], ["Y", 0.3488, 0.4311, 0.8136], ["O", 0.3007, 0.1119, 0.9047], ["O", 0.5001, 0.7244, 0.6842], ["Y", 0.9824, 0.3135, 0.9325], ["Y", 0.5505, 0.5222, 0.7477], ["O", 0.1286, 0.7861, 0.7495], ["O", 0.4327, 0.6604, 0.834], ["O", 0.9433, 0.2486, 0.6917], ["O", 0.8747, 0.3672, 0.9003], ["O", 0.6835, 0.4391, 0.7605], ["Y", 0.8338, 0.8082, 0.9399], ["Y", 0.7462, 0.8569, 0.7684], ["O", 0.487, 0.0178, 0.961], ["Y", 0.3204, 0.0774, 0.6567], ["O", 0.3465, 0.6614, 0.6371], ["Y", 0.0806, 0.1401, 0.7911], ["O", 0.9945, 0.9909, 0.9611], ["O", 0.5685, 0.0221, 0.6919], ["O", 0.2511, 0.1983, 0.6808], ["Y", 0.4978, 0.1967, 0.934], ["Y", 0.7069, 0.1093, 0.806], ["Y", 0.0243, 0.1413, 0.6644], ["O", 0.6757, 0.2924, 0.8082], ["Y", 0.3673, 0.2749, 0.8687], ["O", 0.344, 0.6774, 0.9619], ["Y", 0.8611, 0.5497, 0.7313], ["O", 0.346, 0.2157, 0.9618], ["O", 0.8583, 0.7412, 0.7595], ["Al", 0.2734, 0.9145, 0.7298], ["O", 0.9271, 0.4482, 0.6371], ["Al", 0.0184, 0.7856, 0.7769], ["O", 0.171, 0.3278, 0.959], ["O", 0.2497, 0.9222, 0.6917], ["Al", 0.6052, 0.7232, 0.8223], ["O", 0.7391, 0.9704, 0.7286], ["O", 0.8024, 0.5075, 0.8536], ["Y", 0.2689, 0.2316, 0.7272], ["Al", 0.5868, 0.9921, 0.7275], ["Y", 0.3862, 0.7946, 0.804], ["O", 0.6183, 0.2982, 0.6393], ["Y", 0.5379, 0.2179, 0.7677], ["O", 0.0782, 0.1804, 0.7458], ["Y", 0.3578, 0.5193, 0.9391], ["O", 0.4886, 0.0128, 0.6391], ["O", 0.4633, 0.0173, 0.7953], ["O", 0.8079, 0.141, 0.9573], ["O", 0.6863, 0.5843, 0.7064], ["O", 0.4038, 0.8033, 0.9061], ["Y", 0.8962, 0.2061, 0.7374], ["O", 0.2489, 0.1956, 0.8267], ["Y", 0.319, 0.6085, 0.8752], ["Y", 0.7176, 0.4975, 0.6651], ["Y", 0.0189, 0.8177, 0.6664], ["O", 0.3461, 0.089, 0.7409], ["Y", 0.158, 0.1359, 0.9342], ["O", 0.8111, 0.6425, 0.9637], ["Y", 0.3787, 0.8199, 0.6691], ["O", 0.7708, 0.3671, 0.6933], ["O", 0.5194, 0.4976, 0.6408], ["O", 0.445, 0.1327, 0.854], ["Y", 0.8097, 0.493, 0.9296], ["O", 0.6659, 0.1363, 0.7513], ["O", 0.6678, 0.3434, 0.9609], ["O", 0.0905, 0.9434, 0.7955], ["O", 0.913, 0.925, 0.6823], ["O", 0.9558, 0.6309, 0.6895], ["O", 0.0468, 0.1978, 0.9032], ["Y", 0.3572, 0.5048, 0.6672], ["O", 0.2657, 0.8382, 0.8382], ["Y", 0.3385, 0.6368, 0.7315], ["O", 0.9651, 0.4286, 0.7502], ["Y", 0.0584, 0.4893, 0.7925], ["O", 0.1406, 0.7619, 0.8928], ["Y", 0.0315, 0.3077, 0.861], ["O", 0.5643, 0.7218, 0.7422], ["O", 0.6559, 0.8144, 0.9587], ["Y", 0.5883, 0.9499, 0.9335], ["O", 0.5716, 0.0924, 0.9029], ["O", 0.1012, 0.331, 0.8096], ["O", 0.7397, 0.7361, 0.8422], ["O", 0.2247, 0.6005, 0.6917], ["O", 0.366, 0.4568, 0.7173], ["Y", 0.1892, 0.7012, 0.934], ["Y", 0.702, 0.7931, 0.6996], ["O", 0.168, 0.3465, 0.6401], ["Y", 0.6599, 0.5804, 0.8762], ["O", 0.3833, 0.327, 0.7714], ["Y", 0.3007, 0.0338, 0.8176], ["O", 0.4761, 0.5689, 0.9002], ["O", 0.407, 0.8663, 0.7348], ["O", 0.8381, 0.1221, 0.6376], ["O", 0.524, 0.4364, 0.84], ["O", 0.975, 0.6417, 0.8018], ["O", 0.6005, 0.3724, 0.9009], ["O", 0.8635, 0.0799, 0.783], ["Y", 0.3505, 0.9502, 0.8833], ["O", 0.1044, 0.5279, 0.8475], ["Y", 0.0098, 0.4677, 0.6786], ["Y", 0.0277, 0.666, 0.8539], ["O", 0.2613, 0.3967, 0.8603], ["O", 0.8428, 0.6835, 0.6379], ["O", 0.9963, 0.5061, 0.9573]]}, "definitions": "The barrier for holes is the channel's valence edge less the insulator's, and that for electrons is the insulator's conduction edge less the channel's. By our own rule, the glass's valence edge passes over one filled level for every 20 anions, which in oxides usually puts it 0.2 to 0.7 eV under the highest, and with nitrogen can put it further. Its conduction edge passes over up to as many empty levels that are spread over fewer than ten atoms.", "run_times": ["r²SCAN and HSE06 on the channel's crystal (4 atoms): 11 s on 16 vCPUs (Intel Xeon).", "melt, quench and vibrations of the glass with PET-MAD, 6 runs (100 atoms): 1,407 to 1,757 s each on 4 vCPUs (AMD EPYC).", "r²SCAN relaxation of the glass in the DFT code, 6 runs (100 atoms): 154 to 314 s each on 16 vCPUs (AMD EPYC).", "levels of the glass in the DFT code, once with HSE06 and twice with dielectric-dependent PBE0, 6 runs (100 atoms): 286 to 358 s each on 16 vCPUs (AMD EPYC, Intel Xeon).", "melt and quench of the insulator on the channel with PET-MAD, 10 runs (282 atoms): 1,292 to 1,798 s each on 16 vCPUs (AMD EPYC, Intel Xeon).", "r²SCAN relaxation of the stack in the DFT code, 10 runs (372 atoms): 326 to 646 s each on 16 vCPUs (AMD EPYC, Intel Xeon)."]}